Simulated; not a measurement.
{"formula": "Cs3TaS4", "space_group": "Pnma", "property": "band gap under pressure", "method": {"name": "r²SCAN+rVV10, from cells of slightly less and more volume with the shape and atoms relaxed, at 0 K", "program": "dft", "known_error": "In our tests of r²SCAN on nine mostly stiff crystals without moments, the gap's dE/d ln V was on average 1.0 eV from the measured one and its dE/dP 7 meV per GPa, though a soft crystal's error per GPa can be many times that."}, "notes": ["The slopes leave out spin–orbit coupling, which can change them.", "The remaining notes are on the crystal's structure and ground state.", "The gap in r²SCAN+rVV10 is typically 20 to 30% too narrow, by our tests."], "caution": "Some of these results are doubtful; see the notes after them.", "values": {"gap_slope_with_pressure_meV_per_GPa": -9.0, "gap_slope_with_log_volume_eV": 0.17, "least_direct_gap_slope_with_log_volume_eV": 0.11, "hydrostatic_bulk_modulus_GPa": 18.7}, "structure": {"cell": {"a": 9.91, "b": 11.494, "c": 9.93}, "sites": [["Cs", "4c", 0.1492, 0.25, 0.0872], ["Cs", "8d", 0.0461, 0.5393, 0.2915], ["Ta", "4c", 0.2222, 0.25, 0.5179], ["S", "4c", 0.0095, 0.25, 0.43], ["S", "4c", 0.2076, 0.25, 0.7461], ["S", "8d", 0.1678, 0.5861, 0.9522]], "relaxed_in": "r²SCAN+rVV10", "starting_structure": "a measured one from the Crystallography Open Database"}, "ground_state": {"method": "r²SCAN+rVV10", "program": "dft", "energy_above_hull_meV_per_atom": 0, "band_gap_eV": 3.28, "band_gap_with_spin_orbit_eV": 3.25, "magnetic_order": "none"}, "notes_on_the_results": {"notes": ["With 2% less and more volume (steps of 0.02 in ln V), and the shape and atoms relaxed, the pressure changes by +0.39 and −0.35 GPa, which is a bulk modulus of 18.7 GPa. Each 1% of volume changes a by 0.28%, b by 0.39% and c by 0.33%.", "The r²SCAN+rVV10 gap changes by −4 meV when squeezed and by +3 meV when stretched, so dE/d ln V is 0.17 eV and dE/dP is −9.0 meV per GPa.", "The least direct gap changes by −3 meV when squeezed and by +2 meV when stretched, so its dE/d ln V is 0.11 eV and its dE/dP is −5.8 meV per GPa.", "A slope of under 1 eV in the volume is within the method's error, so even its sign is unsure."]}, "run_times": {"this_property": ["r²SCAN+rVV10 relaxation in a fixed cell, 6 runs (32 atoms, 36 k-points): from 27 s (1 step) to 89 s (4 steps) on 16 vCPUs (Intel Xeon), summing to 5.7 min.", "r²SCAN+rVV10 single point with band energies, 3 runs (32 atoms, 8 k-points, bands at 65 k-points): 80 to 83 s each on 16 vCPUs (Intel Xeon), summing to 4.1 min.", "Together these used 2.6 vCPU-hours."]}}